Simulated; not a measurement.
{"formula": "Cd5TeS4", "space_group": "I-4m2", "property": "point defect", "of": {"defect": "interstitial H"}, "method": {"name": "DD-RSH-CAM supercell at one k-point, with the atoms held where r²SCAN+rVV10 left them after a search in PBEsol, and corrected for its size", "program": "VASP 6.6.1, with our DFT code for the band gap and the permittivities, and pydefect 0.10.1 for the correction", "known_error": "Hydrogen's levels were 0.13 eV from measured ones on average in eight semiconductors."}, "notes": ["Charges from +1 to −1 were calculated, in a supercell of 50 atoms whose images lie 9.5 Å apart. There, at one mean-value k-point, away from Γ, VASP relaxed 13 defect structures with PBEsol, and then, with r²SCAN+rVV10, the best at each charge that the defect held. A relaxation stops, often at its first step in the second functional, once it is predicted to gain under 4 meV more in the first or 8 meV in the second, and that gain is counted. One that runs out of steps may have up to 50 meV left. The size correction (after Kumagai and Oba) uses a static permittivity of 9.4 to 9.6 by axis.", "Only its likeliest places were calculated, so a lower one may have been missed. Only the nearest neighbours are listed, so longer bonds may be left out.", "The remaining notes are on the crystal's structure and ground state.", "Without spin–orbit coupling, a narrow gap in r²SCAN+rVV10 of a compound of Sb, Te, Hg or Tl can be too wide as well as too narrow.", "With spin–orbit coupling a gap in r²SCAN+rVV10 is usually too narrow, so it needn't be nearer the real one than the gap without."], "caution": "Some of these results are doubtful; see the notes after them.", "values": {"host_band_gap_eV": 1.76, "stable_charges": [1, -1], "further_charges_may_be_stable": true, "transition_levels": [{"charges": "+1/-1", "above_valence_band_eV": 1.66, "below_conduction_band_eV": 0.1}]}, "structure": {"cell": {"a": 4.256, "c": 29.538}, "sites": [["Cd", "2a", 0, 0, 0], ["Cd", "4e", 0, 0, 0.1896], ["Cd", "4e", 0, 0, 0.4056], ["Te", "2c", 0, 0.5, 0.25], ["S", "4f", 0, 0.5, 0.0472], ["S", "4f", 0, 0.5, 0.6418]], "relaxed_in": "r²SCAN+rVV10", "starting_structure": "a calculated one from the Materials Project"}, "ground_state": {"method": "r²SCAN+rVV10", "program": "our DFT code", "energy_above_hull_meV_per_atom": 23, "magnetic_order": "none"}, "notes_on_the_results": {"notes": ["VASP then ran DD-RSH-CAM on three of the defect's structures and on the perfect cell, with the atoms held. Those are the states that were stable in r²SCAN or might become so, and the hybrid hasn't tested any other charge. The valence-band top is the perfect cell's highest level, moved by r²SCAN's step from its k-point to the true top, and the gap of 1.8 eV is DD-RSH-CAM's by our DFT code. These values leave out spin–orbit coupling, which narrows the ground state's gap by 0.15 eV. DD-RSH-CAM's share of exact exchange falls from 100% at short range to 17% at long range, which is the inverse of the crystal's electronic permittivity, and is half way between at 0.4 Å.", "As the Fermi level rises through the gap, the defect's charge goes from +1 to −1. (+1/−1) lies 1.66 eV above the valence-band top and 0.10 eV below the conduction-band bottom. It takes more than one electron at once, but there the charge 0 lies 0.08 eV higher by a hydrogen-like estimate, so near that a negative U isn't shown.", "Counting from the valence-band top, the study from r²SCAN+rVV10's energies, in HSE06's gap of 1.4 eV, has (+1/−1) at 1.19 eV. That puts (+1/−1) 0.19 eV below HSE06's conduction-band bottom.", "At a charge of +1, it has 1 S at 1.34 Å, and one Cd atom has moved 0.9 Å away from it. At a charge of −1, it has 2 Cd at 2.00 Å.", "The level (+1/−1) lies so near the conduction-band bottom that the charge −1 may not be stable.", "The remaining notes are on the crystal's structure and ground state.", "Learned potentials relaxed some other structures of this formula and put them higher, and DFT didn't calculate them, so one may still be lower."]}, "run_times": {"this_property": ["Our DFT code, r²SCAN DFPT permittivity and Born charges with their ground state (10 atoms, 100 k-points, 675-point k-mesh for the density and further k-points of its own for the field's response): 73 s on 16 vCPUs (AMD EPYC).", "Our DFT code, RPA@r²SCAN dielectric matrix at one q-point with its ground state (10 atoms, 9 k-points, 1,116 empty bands, 150 eV screening cutoff): 52 s on 16 vCPUs (AMD EPYC).", "Our DFT code, DD-RSH-CAM single point (10 atoms, 81 k-points): 2.3 min on 16 vCPUs (AMD EPYC).", "Our DFT code, DD-RSH-CAM's screened stand-in single point with band energies (10 atoms, 81 k-points, bands at 1 k-point): 2.5 min on 16 vCPUs (AMD EPYC).", "Our DFT code, r²SCAN single point, 2 runs (10 atoms): 16 s (49 k-points) and 19 s (144 k-points) on 4 vCPUs.", "Our DFT code, r²SCAN single point with band energies, 2 runs (10 atoms, 100 k-points): 25 s (bands at 16 k-points) and 37 s (bands at 75 k-points) on 4 vCPUs (AMD EPYC).", "Our DFT code, HSE06 single point with band energies (10 atoms, 81 k-points, bands at 1 k-point): 1.8 min on 16 vCPUs (Intel Xeon).", "Our DFT code, r²SCAN single point with band energies (10 atoms, 81 k-points, bands at 4 k-points): 7 s on 4 vCPUs (AMD EPYC 9R45).", "Our DFT code, r²SCAN DFPT Γ-point phonons, permittivity and Born charges with their ground state (10 atoms, 100 k-points, 675-point k-mesh for the density and further k-points of its own for the field's response): 9 s on one H100 GPU.", "pydefect, finite-size charge corrections, 15 runs: 2 to 3 s each on 4 vCPUs (AMD EPYC), summing to 33 s.", "Its runs, timed or not, include those on the perfect crystal, and the semilocal search for the defect's structures."]}}